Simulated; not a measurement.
{"property": "core-level binding energies and their shifts (XPS)", "surface": "bare monoclinic HfO₂(-111)", "species": "MoF6 (molybdenum hexafluoride), after a reaction on the surface. It is split into F5Mo (bonded to the surface's Hf and O) and F (bonded to the surface's Hf). Within the adsorbate 1 Mo–F bond opened.", "structure_from": "r²SCAN+rVV10 in our DFT code relaxed it, after a search with a learned potential. That search was for the whole adsorbate and met this product on the way, so other products may lie lower, and the barrier to it wasn't calculated. In that functional it lies at -3.42 eV from the clean slab and the free adsorbate.", "series": ["Core levels of the products of the adsorption of compounds of Mo on bare monoclinic HfO₂(-111), changing the ligands", "Core levels of the products of the adsorption of the compounds MF6 on bare monoclinic HfO₂(-111), changing the central atom M", "Core levels of the products of the adsorption of MoF6 on bare oxides, changing the oxide", "Core levels of the products of the adsorption of MoF6 on monoclinic HfO₂(-111), changing how the surface is ended"], "slab": "The slab was cut from the bulk crystal, with 3 trilayers, of which the lowest is held. Its back is bare and relaxed. Here its cell has 72 O, 36 Hf, Mo and 6 F in all, on 1.31 nm², which makes 0.76 of the added species per nm².", "definition": "A binding energy is the energy that takes one electron out of that atom's core shell, with the other electrons relaxed and the nuclei held, as in the main line of an X-ray photoelectron spectrum (XPS). It counts from the clean face's vacuum level, with the substrate's own lines held where they are on the clean face, as spectra are aligned in practice. A measured spectrum counts from the sample's Fermi level, and so lies several eV lower, so it's the distances between the lines here, the substrate's included, that compare with one. A shift is this line less the other, so that a positive one is a higher binding energy. Its initial-state part is the change in the depth of the shell's Kohn–Sham level without a hole, and its final-state part is the rest, which is negative where the hole is better screened. Satellites, multiplets and vibrations are left out.", "method": "Plane-wave PAW DFT in VASP 6.6.1, in r²SCAN, HSE06 and PBEsol, all on that one structure, with a cutoff of 450 eV, real-space projectors, Gaussian smearing of 0.05 eV, the Γ point, and the Coulomb kernel cut off across the vacuum. The PAW files are O, Hf_sv_GW, Mo_sv and F. Each energy is the difference of two self-consistent total energies, with and without the hole (ΔSCF). The hole is spherical and has no spin, and the rest of the core is frozen. The runs have no spin. The electron leaves the slab. Our own classical correction turns the thin slab, with a hole in every cell, into a thick solid with one hole. It treats the hole as a charge in a layered dielectric (after Komsa and Pasquarello, Phys. Rev. Lett. 110, 095505, 2013), whose permittivity is the slab's own answer to a field in r²SCAN. With a hole the bands' fillings are held, with few or no empty bands, so VASP's warnings of too few bands and of their order are expected. The energy is minimised until a step gains under 3 meV, or for at most 16 steps (twice, if those still gain over 30), in PBEsol from the ground state's orbitals, and then in each other functional from the last one's. That aims at the state which grows out of the ground state, though where the hole pulls an empty level down, electrons can drift into it. Charges are Bader's, from critic2, and count the hole's own. They're only a rough guide to a shift, since a hole makes its atom's basin swell, and the border between two atoms of one element moves easily. So a species' gain of Bader electrons overstates what the hole draws from the slab, most of all where its atom is bonded to the surface. A bond here is a distance within about 0.4 Å of the sum of two covalent radii.", "scale": "", "known_errors": "Our lab check was on OH, water and small molecules on oxides, half of them on TiO₂. r²SCAN missed 14 measured shifts between two lines of one element in one sample by 0.30 eV on average, or 11% of their mean size (HSE06 by 0.31 eV and PBEsol by 0.29 eV), and by 1.1 at most, and had the right sign in 14 of the 14 of 0.2 eV or more. It missed 4 distances between lines of unlike elements by 0.34 eV on average, or 0.16% (HSE06 by 0.26 eV and PBEsol by 0.53 eV), and by 0.5 at most. That met our own marks. It had no case like this one, with such a species on this sort of substrate, so these values' errors may be larger. A transition metal's own line in a compound is less sure: r²SCAN missed 6 measured shifts of Ti, Cr, Fe and Co between gases by 0.45 eV on average, or 18% (HSE06 by 0.30 eV). The scale of Mo and Hf is set in a metallic crystal, and carries over to other materials less well. On such scales r²SCAN's binding energies of gases were off from measurements by -0.1 to +0.1 eV for Sn, -1.2 to -0.3 eV for Ti, -1.1 to -0.3 eV for Cr, +0.3 to +0.4 eV for Fe and +0.2 to +0.9 eV for Co (at most 0.3%), and no other element was tested. A distance between such a line and another element's has that error too, and shifts between like compounds should be surer. On the molecules by which we chose the PAW files, r²SCAN's shifts differed on average from those of all-electron PySCF, whose whole core relaxes, by 0.17 eV for Mo (3%; 4 molecules; 0.04 eV in the final-state part alone), 0.03 eV for F (3%; 8 molecules; 0.01 eV in the final-state part alone), 0.04 eV for Hf (2%; 3 molecules; 0.25 eV in the final-state part alone) and 0.03 eV for O (2%; 8 molecules; 0.05 eV in the final-state part alone). In tests on a few insulators and semiconductors, a line moved by 0.03 eV on average and 0.16 at most with the holes twice as far apart, at the same coverage (21 holes, in PBEsol); by 0.03 eV on average and 0.10 at most with a thicker slab (9 holes, in PBEsol); by 0.01 eV on average and 0.08 at most with a finer k-mesh (15 holes, in PBEsol); by 0.03 eV on average and 0.13 at most with a cutoff of 600 eV and exact projectors (9 holes, in r²SCAN). Between our thin slabs of one compound, the distance of the substrate's own lines from each other varies by up to about 0.4 eV (0.7 in SrTiO₃). No shift of a surface species from a free molecule was checked against measurements, and such a one also has the error of the face's vacuum level. The lines are for this coverage, and include the field of the species in the other cells. In three PBEsol tests outside metals, a quarter of the coverage moved a line by 0.14 to 0.37 eV, or 14 to 27% of the species' change to the vacuum level. A line also depends on its structure: bonds 0.02 Å shorter moved one molecule's Hf 4f by 0.22 eV.", "substrate": {"about": "Its own lines are of a hole on one atom near the clean slab's middle, which is only 4 Å under its outermost atoms, moved by their initial-state shifts to the mean of that element's atoms there.", "binding_energy_eV": {"Hf 4f7/2": {"r²SCAN": 21.57, "HSE06": 21.54, "PBEsol": 21.24}, "O 1s": {"r²SCAN": 535.48, "HSE06": 535.48, "PBEsol": 535.65}}, "standard_deviation_of_those_atoms'_levels_in_r²SCAN_eV": {"Hf": 0.1, "O": 0.33}, "electronic_permittivity_in_the_slab's_middle_in_r²SCAN": 4.5, "change_of_the_vacuum_level_from_the_clean_face's_in_r²SCAN_eV": 0.66}, "lines": [{"line": "Mo 3d5/2", "atom": "Mo1", "which_is": "Mo in F5Mo, bonded to 5 F, and to 2 O of the surface", "atoms_like_it_with_itself": 1, "bond_lengths_ang": {"F": [1.83, 1.84, 1.85, 1.99, 2.06], "surface O": [1.8, 2.25]}, "height_over_the_clean_face's_outermost_heavy_atom_ang": 1.5, "rerun": "So r²SCAN and HSE06 were run again from r²SCAN's own ground state, which stops sooner, with less of that transfer, and those are the values here. Where a transfer is real, the first value may be the better one. PBEsol's correction for the images takes the new dipole too. At first r²SCAN gave 239.57 eV.", "doubt": "Its energy was slow to settle, probably as electrons drifted into a level that the hole pulls down. So every functional's value may include some or all of that transfer, and a measured line may be split, or lie higher. The functionals differ by over 1 eV, which is far more than usual.", "binding_energy_eV": {"r²SCAN": 239.73, "HSE06": 240.81, "PBEsol": 239.08}, "shifts": [{"from": "free MoF6's Mo bonded to 6 F", "eV": {"r²SCAN": -3.94, "HSE06": -4.02, "PBEsol": -3.83}, "initial-state_part_in_r²SCAN_eV": -1.44, "final-state_part_in_r²SCAN_eV": -2.5}], "in_r²SCAN": {"bader_charge_without_and_with_the_hole_e": [3.03, 2.7], "species'_gain_of_bader_electrons_with_the_hole": 0.81, "correction_for_the_hole's_images_already_included_eV": 2.36}}, {"line": "F 1s", "atom": "F2", "which_is": "F, bonded to Hf of the surface", "atoms_like_it_with_itself": 1, "bond_lengths_ang": {"surface Hf": [2.03]}, "height_over_the_clean_face's_outermost_heavy_atom_ang": 0.3, "binding_energy_eV": {"r²SCAN": 689.09, "HSE06": 688.98, "PBEsol": 689.11}, "shifts": [{"from": "free MoF6's F bonded to Mo", "eV": {"r²SCAN": -4.05, "HSE06": -4.23, "PBEsol": -3.98}, "initial-state_part_in_r²SCAN_eV": -2.98, "final-state_part_in_r²SCAN_eV": -1.07}], "in_r²SCAN": {"bader_charge_without_and_with_the_hole_e": [-0.76, -0.01], "species'_gain_of_bader_electrons_with_the_hole": 0.19, "correction_for_the_hole's_images_already_included_eV": 2.32}}, {"line": "F 1s", "atom": "F3", "which_is": "F in F5Mo, bonded to Mo, and to Hf of the surface", "atoms_like_it_with_itself": 2, "bond_lengths_ang": {"Mo": [2.06], "surface Hf": [2.09]}, "height_over_the_clean_face's_outermost_heavy_atom_ang": 1.1, "binding_energy_eV": {"r²SCAN": 690.67, "HSE06": 690.69, "PBEsol": 690.65}, "shifts": [{"from": "free MoF6's F bonded to Mo", "eV": {"r²SCAN": -2.48, "HSE06": -2.52, "PBEsol": -2.45}, "initial-state_part_in_r²SCAN_eV": -1.36, "final-state_part_in_r²SCAN_eV": -1.12}], "in_r²SCAN": {"bader_charge_without_and_with_the_hole_e": [-0.68, 0.0], "species'_gain_of_bader_electrons_with_the_hole": 0.25, "range_of_the_like_atoms'_initial-state_shifts_from_this_one_eV": [0.0, 0.31], "correction_for_the_hole's_images_already_included_eV": 2.47}}, {"line": "F 1s", "atom": "F4", "which_is": "F in F5Mo, bonded to Mo", "atoms_like_it_with_itself": 3, "bond_lengths_ang": {"Mo": [1.85]}, "height_over_the_clean_face's_outermost_heavy_atom_ang": 2.1, "doubt": "Its energy was slow to settle, probably as electrons drifted into a level that the hole pulls down. So every functional's value may include some or all of that transfer, and a measured line may be split, or lie higher. ", "binding_energy_eV": {"r²SCAN": 690.33, "HSE06": 690.41, "PBEsol": 690.3}, "shifts": [{"from": "free MoF6's F bonded to Mo", "eV": {"r²SCAN": -2.81, "HSE06": -2.8, "PBEsol": -2.79}, "initial-state_part_in_r²SCAN_eV": -1.28, "final-state_part_in_r²SCAN_eV": -1.53}], "in_r²SCAN": {"bader_charge_without_and_with_the_hole_e": [-0.56, 0.05], "species'_gain_of_bader_electrons_with_the_hole": 0.4, "range_of_the_like_atoms'_initial-state_shifts_from_this_one_eV": [-0.06, 0.1], "correction_for_the_hole's_images_already_included_eV": 2.58}}, {"line": "Hf 4f7/2", "atom": "Hf5", "which_is": "surface Hf bonded to 6 O, and to F of the species", "atoms_like_it_with_itself": 3, "bond_lengths_ang": {"O": [2.05, 2.08, 2.09, 2.1, 2.19, 2.3], "species F": [2.14]}, "height_over_the_clean_face's_outermost_heavy_atom_ang": -1.2, "binding_energy_eV": {"r²SCAN": 21.62, "HSE06": 21.61, "PBEsol": 21.28}, "shifts": [{"from": "the substrate's own line", "eV": {"r²SCAN": 0.06, "HSE06": 0.08, "PBEsol": 0.04}, "initial-state_part_in_r²SCAN_eV": -0.07, "final-state_part_in_r²SCAN_eV": 0.13}], "in_r²SCAN": {"bader_charge_without_and_with_the_hole_e": [2.66, 2.82], "range_of_the_like_atoms'_initial-state_shifts_from_this_one_eV": [-0.03, 0.19], "correction_for_the_hole's_images_already_included_eV": 2.22}}, {"line": "O 1s", "atom": "O6", "which_is": "surface O bonded to 3 Hf, and to Mo of the species", "atoms_like_it_with_itself": 1, "bond_lengths_ang": {"Hf": [2.3, 2.3, 2.3], "species Mo": [2.25]}, "height_over_the_clean_face's_outermost_heavy_atom_ang": -0.4, "binding_energy_eV": {"r²SCAN": 535.71, "HSE06": 535.76, "PBEsol": 535.84}, "shifts": [{"from": "the substrate's own line", "eV": {"r²SCAN": 0.23, "HSE06": 0.27, "PBEsol": 0.19}, "initial-state_part_in_r²SCAN_eV": 0.38, "final-state_part_in_r²SCAN_eV": -0.15}], "in_r²SCAN": {"bader_charge_without_and_with_the_hole_e": [-1.28, -0.82], "correction_for_the_hole's_images_already_included_eV": 2.34}}, {"line": "O 1s", "atom": "O7", "which_is": "surface O bonded to 2 Hf, and to Mo of the species", "atoms_like_it_with_itself": 1, "bond_lengths_ang": {"Hf": [2.34, 2.36], "species Mo": [1.8]}, "height_over_the_clean_face's_outermost_heavy_atom_ang": 0.2, "doubt": "Its energy was slow to settle, probably as electrons drifted into a level that the hole pulls down. So every functional's value may include some or all of that transfer, and a measured line may be split, or lie higher. ", "binding_energy_eV": {"r²SCAN": 537.11, "HSE06": 537.24, "PBEsol": 537.15}, "shifts": [{"from": "the substrate's own line", "eV": {"r²SCAN": 1.63, "HSE06": 1.75, "PBEsol": 1.5}, "initial-state_part_in_r²SCAN_eV": 1.76, "final-state_part_in_r²SCAN_eV": -0.13}], "in_r²SCAN": {"bader_charge_without_and_with_the_hole_e": [-1.03, -0.69], "correction_for_the_hole's_images_already_included_eV": 2.46}}], "agreement_of_the_functionals": {"shifts_whose_sign_they_agree_on": 6, "shifts_whose_sign_they_disagree_on": 0, "other_shifts_within_0.1_eV_of_zero_in_one_or_more": 1, "their_mean_span": "0.13 eV, or 6% of the shifts' mean size"}, "clean_face's_top_atoms'_binding_energies_in_r²SCAN_eV": ["O bonded to 2 Hf, 0.0 Å deep: 534.35", "Hf bonded to 6 O, 1.4 Å deep: 21.67", "O bonded to 3 Hf, 0.5 Å deep: 535.17", "Hf bonded to 7 O, 1.4 Å deep: 21.33", "O bonded to 4 Hf, 2.2 Å deep: 535.37", "O bonded to 3 Hf, 1.0 Å deep: 535.04", "O bonded to 3 Hf, 2.5 Å deep: 535.28"], "structure": {"about": "In Å, with z along the outward normal. The atoms with lines are numbered, and the rest of the species and the slab's nearest atoms follow.", "cell_ang": [[11.87, 0.0, 0.0], [-4.945, 11.033, 0.0], [0.0, 0.0, 22.0]], "atoms": ["Mo1 0.00 0.00 0.00", "F2 2.85 -2.11 -1.21", "F3 -0.81 1.85 -0.40", "F4 -1.69 -0.29 0.69", "Hf5 -0.76 -2.18 -2.63", "O6 -1.23 -0.05 -1.88", "O7 1.17 0.59 -1.23", "F 1.23 -0.99 0.92", "F -0.21 -1.89 -0.58", "F 0.33 1.08 1.45", "Hf 2.39 -3.28 -2.80", "O -0.81 -2.56 -4.64", "O 1.15 -1.49 -3.05", "Hf -0.28 1.97 -2.43", "O -1.99 -3.73 -1.95", "O 0.47 -3.87 -2.45", "O -2.76 -1.63 -3.35", "Hf -3.28 0.33 -2.87", "Hf 2.53 -0.02 -3.05", "O 4.42 -3.82 -2.19", "O -1.32 3.78 -2.05", "O 3.64 -1.75 -3.67", "O -1.99 1.86 -3.59", "O 4.30 0.05 -1.96", "O 0.83 1.09 -3.88", "Hf 5.40 -1.90 -2.31", "O 1.16 3.42 -2.31", "Hf -0.85 -5.53 -2.39", "Hf -2.47 -1.61 -5.49", "Hf -3.85 -3.56 -2.89", "O 3.44 1.99 -3.41"]}, "run_times": ["the ground state of a slab in VASP, in PBEsol and then r²SCAN and then HSE06, with its answer to a field (115 atoms): 3,987 s on 16 vCPUs (AMD EPYC).", "a core hole of a slab in VASP, in PBEsol and then r²SCAN and then HSE06, 7 runs (115 atoms): 1,784 to 2,887 s each on 16 vCPUs (AMD EPYC, Intel Xeon).", "a core hole of a slab in VASP, in r²SCAN and then HSE06 (115 atoms): 2,750 s on 16 vCPUs (AMD EPYC)."]}